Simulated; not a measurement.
{"material": "amorphous Mg₇₀Cu₂₄Ag₆", "nominal_atomic_percent": {"Ag": 6.0, "Cu": 24.0, "Mg": 70.0}, "how_its_cells_were_made": "The learned potential PET-MAD-S 1.6 cooled 6 melts of about 100 atoms (starting temperature 1200 to 1400 K) at 14 to 16 K/ps, with its pressure corrected to DFT's, to 45% of their starting temperature, and then to 300 K in a few ps. VASP, in r²SCAN at one k-point, without spin, then relaxed each glass's atoms and volume at 0 K. So fast a quench leaves more disorder than a real glass has, and the composition may really crystallise or unmix.", "cell": "Number 2 of 6. One cell's values scatter about the glass's.", "atoms_in_the_cell": {"Ag": 6, "Cu": 24, "Mg": 70}, "structure": {"method": "A learned potential's quench, relaxed in r²SCAN by VASP.", "cubic_cell_side_angstrom": 12.35, "positions_angstrom": {"Ag": [[1.05, 4.69, 9.19], [7.57, 6.36, 3.33], [6.11, 2.12, 1.84], [4.75, 6.15, 5.79], [0.44, 9.2, 11.66], [2.47, 0.97, 11.44]], "Cu": [[1.27, 3.18, 4.0], [6.5, 12.07, 8.11], [9.04, 9.77, 5.72], [11.3, 2.42, 0.41], [3.28, 8.14, 0.3], [10.7, 0.13, 9.74], [9.17, 1.58, 8.32], [7.02, 9.69, 7.33], [4.76, 1.33, 7.32], [7.29, 3.01, 11.91], [8.93, 1.93, 1.18], [10.9, 0.16, 2.15], [1.2, 10.41, 5.07], [3.41, 9.69, 2.22], [3.24, 11.26, 4.19], [9.89, 6.45, 9.46], [11.0, 3.28, 8.52], [8.25, 12.14, 10.1], [6.01, 4.51, 10.33], [7.23, 11.34, 5.31], [9.62, 4.88, 3.92], [2.64, 1.18, 3.95], [8.31, 8.08, 10.56], [9.57, 12.28, 12.26]], "Mg": [[6.61, 0.37, 12.08], [5.3, 0.97, 4.4], [4.09, 11.99, 9.46], [8.24, 5.44, 11.15], [3.52, 3.14, 5.66], [0.02, 7.87, 9.09], [11.25, 4.6, 10.93], [8.1, 10.19, 12.28], [2.15, 9.58, 7.37], [7.26, 1.77, 6.49], [6.66, 8.13, 5.37], [2.32, 0.31, 6.61], [8.51, 4.13, 8.57], [6.5, 1.94, 9.47], [10.33, 10.05, 10.37], [11.59, 10.28, 6.94], [3.97, 0.14, 1.71], [0.23, 1.92, 10.02], [0.17, 0.57, 4.53], [1.06, 1.58, 1.73], [1.22, 6.57, 11.57], [8.36, 9.25, 3.19], [6.5, 9.99, 9.82], [8.97, 11.43, 7.72], [4.83, 10.99, 6.43], [3.42, 5.61, 0.86], [8.01, 12.2, 2.44], [1.72, 3.59, 11.77], [5.53, 4.47, 3.82], [3.02, 8.72, 10.1], [1.12, 11.03, 2.43], [10.63, 7.38, 11.84], [10.93, 2.64, 3.11], [2.57, 10.73, 12.18], [0.9, 11.26, 9.51], [3.61, 5.56, 9.92], [6.33, 4.89, 1.03], [3.36, 8.59, 4.77], [1.28, 7.97, 2.11], [5.62, 10.44, 3.41], [10.76, 9.94, 1.14], [9.59, 0.2, 4.97], [3.48, 3.07, 2.36], [11.24, 5.68, 7.41], [2.6, 5.61, 4.0], [5.28, 9.9, 0.37], [10.65, 7.08, 2.52], [4.71, 8.17, 7.74], [9.48, 2.19, 10.84], [11.1, 10.09, 4.02], [0.77, 3.29, 6.73], [8.03, 2.81, 3.62], [0.32, 4.75, 1.7], [9.35, 8.42, 7.96], [7.02, 6.69, 8.58], [12.05, 5.2, 4.57], [2.27, 6.18, 7.15], [5.1, 7.5, 2.47], [7.62, 5.07, 5.83], [7.96, 7.48, 0.89], [9.45, 4.5, 1.26], [10.03, 3.13, 6.03], [5.38, 4.2, 7.72], [12.15, 12.17, 12.08], [4.61, 2.75, 11.8], [9.68, 7.25, 5.24], [5.6, 7.24, 11.29], [0.36, 7.91, 5.39], [3.08, 2.57, 8.96], [11.58, 0.84, 7.41]]}}, "density": {"method": "The volume that VASP's r²SCAN gave after the learned potential's quench.", "known_error": "Against 31 measured amorphous metals it was 3% high on average, and its root-mean-square error in a change was 9%.", "g_per_cm3": 3.41}, "resistivity": {"method": "Calculated by the Kubo–Greenwood formula, in r²SCAN without spin, by our plane-wave PAW DFT code, at 500 eV on a shifted 3×3×3 mesh. The formula's delta function is broadened to a half-width of 0.1 eV at 1/e of its height. The conductivity is averaged over the axes. The structure is VASP's relaxed one, with no thermal motion, so the temperature enters only by the Fermi function. Spin–orbit coupling, localisation beyond the cell, and a real sample's impurities, voids and surfaces are left out.", "known_error": "It narrowly missed our bar on 93 measured amorphous metals with under 40% of Mn, Fe and Co. It was about 10% low on average, and the root-mean-square error of the logarithm was 26% (32% among films), against 53% for one constant. By a split made afterwards, the 71 that are based on transition metals give 21% against 28%, with 83% of clearly different pairs in the right order, where our bar is 85%. All ten that measure over 300 µΩ cm came out at 0.4 to 0.7 of that. Only one of the 93 held nitrogen, and none was a boride or phosphide of an early transition metal.", "cautions": ["Some of these results are doubtful; see the notes after them."], "at_300_k_microohm_cm": 83.5, "at_other_broadenings_microohm_cm": {"0.05 eV": 114.0, "0.2 eV": 66.1, "0.4 eV": 72.0}, "notes_on_the_results": {"cautions": ["In this cell, the program found no broadening at which the conductivity is level at 300 K.", "Halving or doubling the broadening changes it by over a fifth, so it isn't converged.", "Among the 16 checked alloys that were calculated at under 100 µΩ cm, one constant did nearly as well as this method (27% against 24%), and so good a conductor can need a larger cell."]}}, "density_of_states": {"method": "Our sums over the same levels, in r²SCAN without spin, by our plane-wave PAW DFT code, each broadened by exp(−x²/s²) with s = 0.15 eV, and counting both spins.", "known_error": "It wasn't checked against measurements. A measured Sommerfeld coefficient is larger than the bare one, by the electrons' coupling to vibrations and spins.", "at_the_fermi_level_per_ev_and_atom": 0.27}, "run_times": ["r²SCAN ground state and Kubo–Greenwood sums in our DFT code (100 atoms): 190 s on 16 vCPUs (AMD EPYC)."]}